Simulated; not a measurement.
{"formula": "WSi2", "space_group": "I4/mmm", "property": "the elastic constants, and the bulk, shear and Young's moduli", "method": {"name": "small strains, starting from the crystal as relaxed in BLYP", "program": "our DFT code", "run_in": "BLYP", "as_run": ["Our DFT code strained the relaxed crystal, in BLYP."], "in_general": "The cell is strained slightly along each independent direction, its atoms are relaxed, and the elastic constants are read from the stresses, in the ground state's own method and magnetic order. The moduli are Hill's means for a dense polycrystal at 0 K. They say how a perfect crystal gives at first, and nothing of when it yields or breaks. Our DFT code, VASP or ABINIT gives the forces and stresses, and our own scripts fit the constants to them. Outside our DFT code they also relax the atoms, and they correct VASP's stress for its cutoff."}, "notes": ["Our DFT code strained the relaxed crystal, in BLYP."], "structure": {"cell": {"a": 3.285, "c": 7.947}, "sites": [["W", "2a", 0, 0, 0], ["Si", "4e", 0, 0, 0.336]], "relaxed_in": "BLYP", "starting_structure": "a measured one from the Crystallography Open Database"}, "values": {"bulk_modulus_in_GPa": 184, "shear_modulus_in_GPa": 161, "Young's_modulus_in_GPa": 375}, "notes_on_the_results": {"notes": ["Elastic constants in GPa (atoms relaxed under strains of about 2%, x along a and y in the plane of a and b): C₁₁ = 369, C₁₂ = 86.4, C₁₃ = 75.8, C₃₃ = 446, C₄₄ = 166, C₆₆ = 163.", "A polycrystal, by Hill's mean: bulk modulus 184 GPa, shear modulus 161 GPa, Young's modulus 375 GPa, Poisson's ratio 0.16."]}, "run_times": {"this_calculation": ["Our DFT code, BLYP relaxation in a fixed cell for the elastic constants, 4 runs (3 atoms, 22×22×22 k-mesh, 3 steps): 7 to 20 s each on 16 vCPUs, summing to 57 s."]}}